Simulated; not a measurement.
{"formula": "PdZrF6", "space_group": "Fm-3m", "property": "magnetic ordering temperature, exchange couplings and magnons", "method": {"name": "r²SCAN fit to collinear orders' energies, with a classical Monte Carlo", "program": "The DFT code and UppASD 6.0.2", "known_error": "On insulators in our tests, it came within a quarter of the measured ordering temperature for 8 of 17, and was mostly too high."}, "notes": ["The couplings are from the energies of collinear orders, with the relaxed crystal held. 10 runs were made, in cells of up to 32 atoms. The k-meshes have 16 to 36 points.", "The Curie–Weiss temperature is much rougher than an ordering temperature, and can have the wrong sign where couplings compete.", "A coupling's neighbours are the number of such pairs that an atom of its first site has, on average.", "With the same couplings, quantum spins S would have mean-field and Curie–Weiss temperatures (S + 1)/S times as large as these classical ones.", "The remaining notes are on the crystal's structure and ground state.", "r²SCAN can choose the wrong magnetic order, or give one to a crystal that really has none."], "caution": "Some of these results are doubtful; see the notes after them.", "values": {"neel_temperature_K": 32, "mean_field_temperature_K": 43, "curie_weiss_temperature_K": -50, "model_keeps_the_order": true, "magnon_bandwidth_meV": 12, "mean_spins_with_what_they_induce_μB": {"Pd": 2.0}, "chief_couplings": [{"pair": "Pd–Pd", "distance_Å": 5.9, "neighbours": 12, "spins": "half opposed", "J_meV": -0.13}, {"pair": "Pd–Pd", "distance_Å": 8.35, "neighbours": 6, "spins": "opposed", "J_meV": -1.87}]}, "structure": {"cell": {"a": 8.348}, "sites": [["Pd", "4a", 0, 0, 0], ["Zr", "4b", 0.5, 0.5, 0.5], ["F", "24e", 0.2591, 0, 0]], "relaxed_in": "r²SCAN", "starting_structure": "a calculated one from the Alexandria database"}, "ground_state": {"method": "r²SCAN", "program": "dft", "energy_above_hull_meV_per_atom": 46, "magnetic_order": "antiferromagnetic"}, "notes_on_the_results": {"notes": ["They are fitted to E = −Σ J e·e over pairs of unit vectors, so a positive J favours parallel spins. There are 2 couplings, out to 8.3 Å, which take in those of longer bonds. The fit misses the energies by 0.02 meV per spin, where those energies span 12 meV per spin.", "All of one atom's couplings add up to: Pd +11.2 meV. In such a sum each counts as positive where it favours this order. In the model, parallel spins lie 12 meV per spin above this order, with the structure held.", "In the model this order is stable against every small turn, so no spiral, canting or other order lies lower.", "The order's stiffness depends on distant couplings, which stand in for all longer ones, so the Monte Carlo's figure is rough.", "The magnons are from linear spin-wave theory without anisotropy, and long waves travel at 8.8 km/s. But the long waves depend too much on distant couplings for that to be given as a value.", "The remaining notes are on the crystal's structure and ground state.", "Another structure of this formula, one from the Materials Project in space group R-3, lies 6 meV per atom below the crystal.", "Without a U, the gap in r²SCAN of a compound with moments on an open d shell can be several times too narrow."]}, "run_times": {"this_property": ["r²SCAN single point, 8 runs (spin-polarised): from 12 s (16 atoms, 32 k-points) to 42 s (32 atoms, 16 k-points) on 4 vCPUs (AMD EPYC), summing to 2.8 min.", "r²SCAN single point, 2 runs (32 atoms, 16 k-points, spin-polarised): 9 to 14 s each on 16 vCPUs (AMD EPYC).", "UppASD, classical Heisenberg Monte Carlo temperature scan with the model's ground state and spin waves (2 spins and 18 couplings per cell, supercells of some thousands of spins): 14 s on 16 vCPUs (Intel Xeon).", "Together these used 21 vCPU-minutes."]}}